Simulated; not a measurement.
{"formula": "LiTl2AlCl6", "space_group": "Fm-3m", "property": "electric field gradients and quadrupole couplings", "method": {"name": "r²SCAN", "program": "dft", "known_error": "In our tests on 74 crystals, 83 quadrupole couplings of various elements lay typically 10% from the measured ones, and within 25% four times in five, though small ones can be far off."}, "notes": ["The gradients are for atoms at rest. Vzz is the tensor's principal value of largest size. A coupling is the size of eQVzz/h, for the isotope's tabulated quadrupole moment Q (Stone, IAEA, INDC(NDS)-0833, 2021).", "Spin–orbit coupling is left out, which can move the gradients at and beside Tl. In our tests it moved some heavy elements' by next to nothing, and Bi's in Bi₂Se₃ by over half.", "The remaining notes are on the crystal's structure and ground state.", "Without spin–orbit coupling, the gap in r²SCAN of a halide of Tl or Pb is typically about 10% too narrow.", "With spin–orbit coupling a gap in r²SCAN is usually too narrow, so it needn't be nearer the real one than the gap without."], "values": {"sites": {"Li": {"Vzz_1e21_V_per_m2": 0.0}, "Tl": {"Vzz_1e21_V_per_m2": 0.0}, "Al": {"Vzz_1e21_V_per_m2": 0.0}, "Cl": {"Vzz_1e21_V_per_m2": 10.8, "asymmetry": 0.0, "Vzz_axis": "along ⟨100⟩ (along its bonds to Al and Li)", "isotope": "35Cl", "quadrupole_coupling_size_MHz": 21.3, "highest_NQR_line_MHz": 10.7}}}, "structure": {"cell": {"a": 9.791}, "sites": [["Li", "4a", 0, 0, 0], ["Tl", "8c", 0.25, 0.25, 0.25], ["Al", "4b", 0.5, 0.5, 0.5], ["Cl", "24e", 0.2619, 0, 0]], "relaxed_in": "r²SCAN", "starting_structure": "a calculated one from the Open Quantum Materials Database"}, "ground_state": {"method": "r²SCAN", "program": "dft", "energy_above_hull_meV_per_atom": 27, "magnetic_order": "none"}, "notes_on_the_results": {"notes": ["Among the atoms of Cl, Vzz lies along 3 different directions.", "By Löwdin's projections, Cl's p orbital along the axis of Vzz holds 1.73 electrons, and the two across it 1.89 each on average. These counts move charge from anions to cations, so they compare only between sites with like neighbours, and to about 0.03 electron. In our tests an imbalance of under 0.2 electron followed the gradient poorly."]}, "run_times": {"this_property": ["r²SCAN single point with electric field gradients (10 atoms, 6×6×6 k-mesh): 6 s on 4 vCPUs (Intel Xeon).", "r²SCAN single point (10 atoms, 6×6×6 k-mesh): 6 s on 4 vCPUs (AMD EPYC).", "Together these used 48 vCPU-seconds."]}}